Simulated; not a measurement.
{"series": "Ions by the loss of OEt from GeClₙ(OEt), in the gas", "what_changes": "the number of Cl ligands, n", "about": "These values are gathered from the members' own records, and the series may have further members that aren't given here. A pair of members is compared in the methods that have both. The methods disagree on it if two put it in opposite orders, each by more than any stated margin, and it's otherwise too close to tell if one is within that margin. Signs are counted likewise. A percentage is null where the mean size is within the margin. Agreement between methods doesn't show that they're right.", "quantities": [{"quantity": "the threshold at 0 K of dissociative attachment, with the electron on what is lost, in eV", "methods_and_checks": ["A threshold is the least energy that an electron has to bring for the parts at rest, with no barrier or resonance calculated, and a negative one means that the step gives out energy. Single points in PySCF, in a triple-zeta basis with diffuse functions (quadruple zeta for CCSD(T)), on ωB97X-D3(BJ) structures, with a shared spin–orbit shift and, unless the value is vertical, zero-point energy. A member may never have been made. Each ion has the lowest form that any start reached. Other isomers weren't searched for, and may lie lower. Thresholds of attachment aren't checked against measurements."], "members": [{"member": "e⁻ + Ge(OEt) → Ge + OEt⁻", "note": "One determinant may give only part of the spin–orbit lowering of the free Ge, so thresholds that produce it may be too high.", "ωB97M-V": 2.06, "PBE0-D3(BJ)": 2.07, "r²SCAN-D4": 2.09, "B2GP-PLYP-D3(BJ)": 2.14, "CCSD(T)": 2.06}, {"member": "e⁻ + GeCl(OEt) → GeCl + OEt⁻", "ωB97M-V": 2.32, "PBE0-D3(BJ)": 2.27, "r²SCAN-D4": 2.26, "B2GP-PLYP-D3(BJ)": 2.39, "CCSD(T)": 2.36}, {"member": "e⁻ + GeCl2(OEt) → GeCl2 + OEt⁻", "ωB97M-V": 0.04, "PBE0-D3(BJ)": 0.16, "r²SCAN-D4": 0.2, "B2GP-PLYP-D3(BJ)": 0.16, "CCSD(T)": 0.11}, {"member": "e⁻ + GeCl3(OEt) → GeCl3 + OEt⁻", "ωB97M-V": 2.03, "PBE0-D3(BJ)": 1.94, "r²SCAN-D4": 1.86, "B2GP-PLYP-D3(BJ)": 2.12, "CCSD(T)": 2.19}], "agreement": {"margin": 0.05, "all methods": {"on_each_member's_sign": {"agree": 3, "disagree": 0, "too_close_to_tell": 1}, "on_each_pair's_order": {"agree": 5, "disagree": 1}}, "PBE0-D3(BJ) against ωB97M-V": {"on_each_member's_sign": {"agree": 3, "disagree": 0, "too_close_to_tell": 1}, "on_each_pair's_order": {"agree": 5, "disagree": 0, "too_close_to_tell": 1}, "mean_difference": -0.0025, "mean_absolute_difference_as_percent_of_the_mean_size": 4.2, "mean_absolute_difference_in_changes_between_members_as_percent_of_their_mean_size": 10.0}, "r²SCAN-D4 against ωB97M-V": {"on_each_member's_sign": {"agree": 3, "disagree": 0, "too_close_to_tell": 1}, "on_each_pair's_order": {"agree": 5, "disagree": 0, "too_close_to_tell": 1}, "mean_difference": -0.01, "mean_absolute_difference_as_percent_of_the_mean_size": 6.5, "mean_absolute_difference_in_changes_between_members_as_percent_of_their_mean_size": 15.7}, "B2GP-PLYP-D3(BJ) against ωB97M-V": {"on_each_member's_sign": {"agree": 3, "disagree": 0, "too_close_to_tell": 1}, "on_each_pair's_order": {"agree": 5, "disagree": 0, "too_close_to_tell": 1}, "mean_difference": 0.09, "mean_absolute_difference_as_percent_of_the_mean_size": 5.6, "mean_absolute_difference_in_changes_between_members_as_percent_of_their_mean_size": 2.3}, "CCSD(T) against ωB97M-V": {"on_each_member's_sign": {"agree": 3, "disagree": 0, "too_close_to_tell": 1}, "on_each_pair's_order": {"agree": 5, "disagree": 0, "too_close_to_tell": 1}, "mean_difference": 0.0675, "mean_absolute_difference_as_percent_of_the_mean_size": 4.2, "mean_absolute_difference_in_changes_between_members_as_percent_of_their_mean_size": 7.4}}}, {"quantity": "the threshold at 0 K of dissociative ionisation, in eV", "methods_and_checks": ["A threshold is the least energy that an electron has to bring for the parts at rest, with no barrier or resonance calculated, and a negative one means that the step gives out energy. Single points in PySCF, in a triple-zeta basis with diffuse functions (quadruple zeta for CCSD(T)), on ωB97X-D3(BJ) structures, with a shared spin–orbit shift and, unless the value is vertical, zero-point energy. A member may never have been made. Each ion has the lowest form that any start reached. Other isomers weren't searched for, and may lie lower. The check that follows covers only the members that are marked as within it. On 16 measured thresholds of dissociative ionisation (of halomethanes, three hydrides and three carbonyls), ωB97M-V is off by a mean of 0.25 eV (2.1%), which passes the limit of 3% that was set beforehand, as do its trends."], "members": [{"member": "e⁻ + Ge(OEt) → Ge⁺ + OEt + 2 e⁻", "note": "OEt keeps 1 imaginary mode, of up to 64i cm⁻¹, which pushing the atoms that way didn't remove.", "ωB97M-V": 11.26, "PBE0-D3(BJ)": 11.36, "r²SCAN-D4": 11.54, "B2GP-PLYP-D3(BJ)": 11.47, "CCSD(T)": 11.51}, {"member": "e⁻ + GeCl(OEt) → GeCl⁺ + OEt + 2 e⁻", "note": "OEt keeps 1 imaginary mode, of up to 64i cm⁻¹, which pushing the atoms that way didn't remove.", "ωB97M-V": 11.17, "PBE0-D3(BJ)": 11.15, "r²SCAN-D4": 11.23, "B2GP-PLYP-D3(BJ)": 11.34, "CCSD(T)": 11.39}, {"member": "e⁻ + GeCl2(OEt) → GeCl2⁺ + OEt + 2 e⁻", "note": "OEt keeps 1 imaginary mode, of up to 64i cm⁻¹, which pushing the atoms that way didn't remove.", "ωB97M-V": 11.71, "PBE0-D3(BJ)": 11.64, "r²SCAN-D4": 11.69, "B2GP-PLYP-D3(BJ)": 11.85, "CCSD(T)": 11.93}, {"member": "e⁻ + GeCl3(OEt) → GeCl3⁺ + OEt + 2 e⁻", "note": "OEt keeps 1 imaginary mode, of up to 64i cm⁻¹, which pushing the atoms that way didn't remove.", "ωB97M-V": 12.07, "PBE0-D3(BJ)": 11.93, "r²SCAN-D4": 11.95, "B2GP-PLYP-D3(BJ)": 12.19, "CCSD(T)": 12.29}], "agreement": {"margin": 0.05, "all methods": {"on_each_member's_sign": {"agree": 4, "disagree": 0}, "on_each_pair's_order": {"agree": 6, "disagree": 0}}, "PBE0-D3(BJ) against ωB97M-V": {"on_each_member's_sign": {"agree": 4, "disagree": 0}, "on_each_pair's_order": {"agree": 6, "disagree": 0}, "mean_difference": -0.0325, "mean_absolute_difference_as_percent_of_the_mean_size": 0.7, "mean_absolute_difference_in_changes_between_members_as_percent_of_their_mean_size": 24.4}, "r²SCAN-D4 against ωB97M-V": {"on_each_member's_sign": {"agree": 4, "disagree": 0}, "on_each_pair's_order": {"agree": 6, "disagree": 0}, "mean_difference": 0.05, "mean_absolute_difference_as_percent_of_the_mean_size": 1.0, "mean_absolute_difference_in_changes_between_members_as_percent_of_their_mean_size": 40.6}, "B2GP-PLYP-D3(BJ) against ωB97M-V": {"on_each_member's_sign": {"agree": 4, "disagree": 0}, "on_each_pair's_order": {"agree": 6, "disagree": 0}, "mean_difference": 0.16, "mean_absolute_difference_as_percent_of_the_mean_size": 1.4, "mean_absolute_difference_in_changes_between_members_as_percent_of_their_mean_size": 9.5}, "CCSD(T) against ωB97M-V": {"on_each_member's_sign": {"agree": 4, "disagree": 0}, "on_each_pair's_order": {"agree": 6, "disagree": 0}, "mean_difference": 0.227, "mean_absolute_difference_as_percent_of_the_mean_size": 2.0, "mean_absolute_difference_in_changes_between_members_as_percent_of_their_mean_size": 2.9}}}, {"quantity": "the threshold at 0 K of dissociative attachment, with the electron on what remains, in eV", "methods_and_checks": ["A threshold is the least energy that an electron has to bring for the parts at rest, with no barrier or resonance calculated, and a negative one means that the step gives out energy. Single points in PySCF, in a triple-zeta basis with diffuse functions (quadruple zeta for CCSD(T)), on ωB97X-D3(BJ) structures, with a shared spin–orbit shift and, unless the value is vertical, zero-point energy. A member may never have been made. Each ion has the lowest form that any start reached. Other isomers weren't searched for, and may lie lower. Thresholds of attachment aren't checked against measurements."], "members": [{"member": "e⁻ + Ge(OEt) → Ge⁻ + OEt", "note": "OEt keeps 1 imaginary mode, of up to 64i cm⁻¹, which pushing the atoms that way didn't remove.", "ωB97M-V": 2.45, "PBE0-D3(BJ)": 2.22, "r²SCAN-D4": 2.15, "B2GP-PLYP-D3(BJ)": 2.59, "CCSD(T)": 2.44}, {"member": "e⁻ + GeCl(OEt) → GeCl⁻ + OEt", "note": "OEt keeps 1 imaginary mode, of up to 64i cm⁻¹, which pushing the atoms that way didn't remove.", "ωB97M-V": 2.64, "PBE0-D3(BJ)": 2.41, "r²SCAN-D4": 2.36, "B2GP-PLYP-D3(BJ)": 2.76, "CCSD(T)": 2.72}, {"member": "e⁻ + GeCl2(OEt) → GeCl2⁻ + OEt", "note": "OEt keeps 1 imaginary mode, of up to 64i cm⁻¹, which pushing the atoms that way didn't remove.", "ωB97M-V": 0.17, "PBE0-D3(BJ)": 0.14, "r²SCAN-D4": 0.17, "B2GP-PLYP-D3(BJ)": 0.34, "CCSD(T)": 0.33}, {"member": "e⁻ + GeCl3(OEt) → GeCl3⁻ + OEt", "note": "OEt keeps 1 imaginary mode, of up to 64i cm⁻¹, which pushing the atoms that way didn't remove.", "ωB97M-V": -0.3, "PBE0-D3(BJ)": -0.34, "r²SCAN-D4": -0.36, "B2GP-PLYP-D3(BJ)": -0.08, "CCSD(T)": 0.0}], "agreement": {"margin": 0.05, "all methods": {"on_each_member's_sign": {"agree": 3, "disagree": 0, "too_close_to_tell": 1}, "on_each_pair's_order": {"agree": 6, "disagree": 0}}, "PBE0-D3(BJ) against ωB97M-V": {"on_each_member's_sign": {"agree": 4, "disagree": 0}, "on_each_pair's_order": {"agree": 6, "disagree": 0}, "mean_difference": -0.133, "mean_absolute_difference_as_percent_of_the_mean_size": 9.5, "mean_absolute_difference_in_changes_between_members_as_percent_of_their_mean_size": 7.1}, "r²SCAN-D4 against ωB97M-V": {"on_each_member's_sign": {"agree": 4, "disagree": 0}, "on_each_pair's_order": {"agree": 6, "disagree": 0}, "mean_difference": -0.16, "mean_absolute_difference_as_percent_of_the_mean_size": 11.5, "mean_absolute_difference_in_changes_between_members_as_percent_of_their_mean_size": 10.1}, "B2GP-PLYP-D3(BJ) against ωB97M-V": {"on_each_member's_sign": {"agree": 4, "disagree": 0}, "on_each_pair's_order": {"agree": 6, "disagree": 0}, "mean_difference": 0.162, "mean_absolute_difference_as_percent_of_the_mean_size": 11.7, "mean_absolute_difference_in_changes_between_members_as_percent_of_their_mean_size": 3.0}, "CCSD(T) against ωB97M-V": {"on_each_member's_sign": {"agree": 3, "disagree": 0, "too_close_to_tell": 1}, "on_each_pair's_order": {"agree": 6, "disagree": 0}, "mean_difference": 0.132, "mean_absolute_difference_as_percent_of_the_mean_size": 9.9, "mean_absolute_difference_in_changes_between_members_as_percent_of_their_mean_size": 9.1}}}]}